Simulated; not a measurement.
{"formula": "La5Fe2Al3", "space_group": "Cmcm", "property": "Bader charges", "method": {"name": "r²SCAN, with Bader's analysis of the density", "program": "our DFT code", "known_error": "In our tests on over 100 crystals, our DFT code's and VASP's mean charges of an element differed by 0.01 e in the median, and by about 0.3 e at most, in perchlorates, where our DFT code's match a calculation with all the electrons."}, "notes": ["Sites are numbered by element in the order of the structure's list, and are given only where an element's atoms differ by 0.05 e or more.", "A Bader charge is not an oxidation state: in a salt it's usually smaller, and in an alloy it also counts how the atoms share the space.", "Our own script averages the atoms' charges, and gives any maximum of the density on a bond between two like atoms of a non-metal or metalloid to those atoms.", "Electrons between the atoms, as in an electride, count as an atom's unless the density has a maximum there.", "The remaining notes are on the crystal's structure and ground state.", "r²SCAN puts the magnetic metals Cr, Fe and Co too low in energy beside many of their compounds, so one that has been made can seem unstable, most of all where that element is among its competing phases.", "r²SCAN can give a metal moments that are too large, or that the real one lacks, and can choose the wrong order."], "caution": "The crystal's structure or ground state is in some doubt; see the notes after the results.", "values": {"mean_charges_e": {"La": 0.91, "Fe": -1.41, "Al": -0.57}, "charges_of_unlike_sites_e": {"La1": 1.23, "La2": 0.92, "La3": 0.74}, "mean_basin_volumes_Å3": {"La": 28.0, "Fe": 22.8, "Al": 26.8}}, "structure": {"cell": {"a": 14.574, "b": 6.965, "c": 10.474}, "sites": [["La", "4c", 0, 0.1361, 0.25], ["La", "8e", 0.3773, 0, 0], ["La", "8g", 0.2146, 0.747, 0.25], ["Fe", "8f", 0, 0.1511, 0.5505], ["Al", "4c", 0, 0.6402, 0.25], ["Al", "8e", 0.1536, 0, 0]], "relaxed_in": "r²SCAN", "starting_structure": "a guess, made by putting other elements into another crystal's structure, and relaxing or resizing it with learned potentials"}, "ground_state": {"method": "r²SCAN", "program": "our DFT code", "energy_above_hull_meV_per_atom": 97, "magnetic_order": "antiferromagnetic"}, "notes_on_the_results": {"notes": ["The remaining notes are on the crystal's structure and ground state.", "In its magnetic order, a distortion strains the crystal by up to 0.3% and shifts atoms by up to 0.03 Å, which is averaged out in the structure that is given."]}, "run_times": {"this_property": ["Our DFT code, r²SCAN single point with Bader charges (40 atoms, 96 k-points, spin-polarised): 4.7 min on 16 vCPUs (Intel Xeon)."]}}